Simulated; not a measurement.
{"material": "amorphous Si₀.₈Ca₀.₂O₁.₃₁N₀.₃₃ on GaN", "family": "amorphous insulators on GaN and silicon carbide", "design": {"channel": "GaN", "host": "Si", "guest": "Ca", "share": 0.2, "nitrogen": 0.2}, "what": "one cell of amorphous Si₀.₈Ca₀.₂O₁.₃₁N₀.₃₃", "formula": "Ca9N14O60Si36", "method": "Quenched from the melt with the learned potential PET-MAD, which also gave the vibrations, and relaxed with its cell in r²SCAN (our DFT code). The gap with vibrations is from one snapshot, so its difference from the gap at rest is noisy. A gap is at Γ. It passes over one filled level for every 20 anions, and up to as many empty ones that are spread over fewer than ten atoms. The optical permittivity is from r²SCAN in VASP.", "check_against_measurements": {"summary": "Barriers for holes were compared with 18 photoemission values from three groups, mostly of simple oxides on GaN. A change of insulator within one group's values was 0.63 eV off, against 1.03 eV for predicting no change, but among the metal oxides alone it was hardly better than predicting no change. Barriers for electrons failed the same check (1.6 eV off, no better than no change), and oxynitrides, the interface's own dipole and the other properties are unchecked.", "properties": {"barrier for holes": {"bar": "missed, with an error in a change of 0.63 eV, where 0.5 was allowed and predicting no change gives 1.03", "least_change_taken_as_resolved": "0.65 eV"}}, "failed": {"barrier for electrons": "an error in a change of 1.63 eV, against a bar of 0.50 and 1.60 for predicting no change"}}, "known_limit": "Against 12 measured cases on GaN and SiC, ten of this method's conduction edges were within about 0.8 eV, as often high as low. MgO's was about 3 eV too low, and that of an oxide of Al and Ti 1.5 eV too high. So a change in the barrier for electrons between insulators was no better than predicting none.", "caveats": ["By our own rule, a cell is partly crystallised if its cations' strongest Bragg peak is over half a perfect crystal's. Glassy ones have 0.15 to 0.4 of it, and some lie between.", "The hybrid's gaps of these glasses can miss those of real films by about 2 eV either way. Silica's is 9.9 eV against a measured 8.9 (Afanas'ev and Stesmans, 2000), and MgO's barriers on GaN are 2.3 eV for holes and 0.1 for electrons, against a measured 1.2 and 2.8 (Supardan and colleagues, 2019)."], "quench_ps": 14.1, "partly_crystallised": false, "density_g_cm3": 2.674, "optical_permittivity_zz": 2.706, "gap_ev": {"r2scan": 3.832, "hse06": 4.753, "dielectric_dependent_pbe0": 6.57, "dielectric_dependent_pbe0_with_vibrations": 6.38}, "cations": {"Ca": {"anions_around": 5.778, "median_bond_angstrom": 2.489}, "Si": {"anions_around": 3.972, "median_bond_angstrom": 1.647}}, "largest_force_left_ev_angstrom": 0.049, "structure_from_learned_potential": {"lattice_angstrom": [[11.632, 0.0, 0.0], [0.0, 11.632, 0.0], [0.0, 0.0, 11.632]], "sites_fractional": [["O", 0.3259, 0.5389, 0.9403], ["O", 0.3375, 0.8639, 0.0244], ["O", 0.4736, 0.103, 0.2844], ["O", 0.1384, 0.1519, 0.7612], ["Si", 0.7715, 0.3491, 0.4778], ["O", 0.2453, 0.3217, 0.132], ["Si", 0.8514, 0.7043, 0.5293], ["O", 0.5679, 0.2149, 0.9503], ["Ca", 0.6052, 0.2564, 0.2473], ["N", 0.3288, 0.5919, 0.4582], ["O", 0.4792, 0.3616, 0.3652], ["O", 0.9905, 0.8501, 0.9547], ["Si", 0.4498, 0.1666, 0.8993], ["O", 0.2097, 0.9974, 0.9104], ["Si", 0.6924, 0.804, 0.8847], ["O", 0.4517, 0.1801, 0.5233], ["Si", 0.4419, 0.3221, 0.4877], ["Ca", 0.0324, 0.0166, 0.6458], ["Si", 0.5177, 0.2136, 0.6452], ["Si", 0.2389, 0.8278, 0.6916], ["Si", 0.3367, 0.939, 0.9044], ["O", 0.9296, 0.4914, 0.0021], ["Si", 0.839, 0.1173, 0.4514], ["Si", 0.9451, 0.3865, 0.2792], ["O", 0.3066, 0.6879, 0.153], ["Si", 0.257, 0.8967, 0.4368], ["Si", 0.8019, 0.0904, 0.1239], ["O", 0.1318, 0.8295, 0.1482], ["Ca", 0.1619, 0.6281, 0.2609], ["O", 0.5058, 0.4184, 0.8901], ["O", 0.2884, 0.0131, 0.3712], ["Si", 0.5865, 0.3534, 0.9901], ["O", 0.6471, 0.7928, 0.0191], ["N", 0.9662, 0.0651, 0.8808], ["O", 0.2693, 0.2223, 0.3323], ["O", 0.225, 0.6977, 0.6623], ["Si", 0.4703, 0.7612, 0.7514], ["Si", 0.4644, 0.5511, 0.9051], ["N", 0.738, 0.2143, 0.4206], ["O", 0.5473, 0.6695, 0.4444], ["O", 0.844, 0.3987, 0.1868], ["O", 0.4535, 0.7616, 0.6108], ["Si", 0.241, 0.7738, 0.0716], ["Si", 0.114, 0.0993, 0.8878], ["N", 0.7682, 0.7465, 0.4061], ["O", 0.445, 0.0262, 0.9199], ["O", 0.8824, 0.1368, 0.2284], ["N", 0.9638, 0.617, 0.5133], ["O", 0.1237, 0.1752, 0.0063], ["O", 0.016, 0.5085, 0.3037], ["O", 0.5288, 0.5989, 0.0242], ["Si", 0.198, 0.3191, 0.2615], ["Si", 0.3366, 0.11, 0.2817], ["O", 0.7832, 0.1802, 0.8012], ["O", 0.9421, 0.8672, 0.2875], ["O", 0.7843, 0.3216, 0.6207], ["O", 0.3633, 0.8125, 0.4204], ["O", 0.1455, 0.5397, 0.0917], ["N", 0.3517, 0.8547, 0.7848], ["O", 0.9821, 0.6981, 0.793], ["Si", 0.4159, 0.7008, 0.488], ["Si", 0.1904, 0.5344, 0.9659], ["Si", 0.635, 0.6664, 0.0919], ["N", 0.9067, 0.3807, 0.4237], ["Si", 0.8816, 0.1922, 0.8975], ["O", 0.1449, 0.8469, 0.3677], ["Ca", 0.0887, 0.5767, 0.6706], ["O", 0.3139, 0.3647, 0.5308], ["O", 0.2377, 0.441, 0.3197], ["O", 0.5883, 0.8794, 0.348], ["O", 0.9175, 0.8417, 0.5228], ["O", 0.2235, 0.915, 0.5745], ["O", 0.2976, 0.1033, 0.1457], ["N", 0.3303, 0.2298, 0.9392], ["O", 0.6873, 0.4538, 0.4647], ["O", 0.7905, 0.9911, 0.4094], ["Si", 0.8041, 0.4664, 0.0627], ["Si", 0.0667, 0.7816, 0.865], ["Si", 0.9929, 0.4987, 0.4473], ["Si", 0.8964, 0.9507, 0.9456], ["N", 0.722, 0.3897, 0.9803], ["O", 0.7659, 0.6852, 0.8722], ["Ca", 0.5478, 0.9237, 0.1631], ["Si", 0.8539, 0.8653, 0.3981], ["O", 0.5205, 0.3506, 0.6092], ["Ca", 0.6154, 0.5484, 0.6128], ["O", 0.8973, 0.5059, 0.7784], ["Ca", 0.2543, 0.3109, 0.7796], ["O", 0.1169, 0.8661, 0.7618], ["N", 0.7793, 0.6729, 0.6492], ["O", 0.4418, 0.1878, 0.756], ["Ca", 0.45, 0.5249, 0.2149], ["Si", 0.9751, 0.4427, 0.8812], ["O", 0.5279, 0.3709, 0.1171], ["Si", 0.0081, 0.1443, 0.284], ["O", 0.6736, 0.0778, 0.1663], ["N", 0.5861, 0.694, 0.2219], ["Si", 0.7669, 0.1931, 0.6671], ["O", 0.7536, 0.5938, 0.0974], ["O", 0.9585, 0.3036, 0.8708], ["O", 0.1701, 0.7226, 0.9475], ["O", 0.6364, 0.1426, 0.6438], ["Si", 0.2566, 0.4727, 0.4595], ["O", 0.8577, 0.9707, 0.0772], ["O", 0.0864, 0.0367, 0.2408], ["O", 0.1219, 0.463, 0.5066], ["Si", 0.2541, 0.205, 0.0545], ["N", 0.0545, 0.2823, 0.2623], ["Si", 0.8486, 0.6395, 0.7692], ["Ca", 0.5867, 0.0439, 0.4336], ["O", 0.5864, 0.8317, 0.7981], ["O", 0.9785, 0.1189, 0.4211], ["O", 0.8245, 0.1817, 0.0217], ["Si", 0.6271, 0.7446, 0.3505], ["O", 0.7839, 0.9108, 0.8727], ["N", 0.4859, 0.6252, 0.7869], ["N", 0.1185, 0.4724, 0.8564], ["O", 0.8546, 0.106, 0.5965], ["Si", 0.0746, 0.8984, 0.2566]]}, "structure_after_r2scan": {"lattice_angstrom": [[11.577, -0.032, -0.231], [-0.032, 11.79, 0.043], [-0.231, 0.043, 11.505]], "sites_fractional": [["O", 0.3277, 0.5327, 0.9551], ["O", 0.3441, 0.8697, 0.0335], ["O", 0.4766, 0.1073, 0.2856], ["O", 0.1346, 0.1461, 0.7553], ["Si", 0.775, 0.3484, 0.4819], ["O", 0.2397, 0.3203, 0.129], ["Si", 0.8556, 0.709, 0.5289], ["O", 0.5662, 0.216, 0.9524], ["Ca", 0.6064, 0.2557, 0.2472], ["N", 0.3311, 0.5943, 0.4521], ["O", 0.4791, 0.3627, 0.3632], ["O", 0.9878, 0.8529, 0.9529], ["Si", 0.4476, 0.1655, 0.8996], ["O", 0.2086, 0.9956, 0.9104], ["Si", 0.6949, 0.7984, 0.8866], ["O", 0.4448, 0.1813, 0.5194], ["Si", 0.4424, 0.322, 0.4856], ["Ca", 0.0324, 0.014, 0.6324], ["Si", 0.5155, 0.2094, 0.6439], ["Si", 0.235, 0.8308, 0.6913], ["Si", 0.3364, 0.9386, 0.9078], ["O", 0.932, 0.4785, 0.0052], ["Si", 0.8378, 0.1178, 0.4497], ["Si", 0.9448, 0.3864, 0.2844], ["O", 0.3042, 0.694, 0.1602], ["Si", 0.2595, 0.9014, 0.4385], ["Si", 0.8018, 0.0935, 0.1203], ["O", 0.134, 0.8412, 0.1496], ["Ca", 0.1628, 0.6296, 0.2634], ["O", 0.4989, 0.4161, 0.8863], ["O", 0.2947, 0.0159, 0.3733], ["Si", 0.5845, 0.3534, 0.9877], ["O", 0.6547, 0.7867, 0.0224], ["N", 0.963, 0.0644, 0.8773], ["O", 0.2718, 0.2232, 0.3322], ["O", 0.2206, 0.7043, 0.6546], ["Si", 0.4631, 0.7571, 0.7544], ["Si", 0.4609, 0.5467, 0.9058], ["N", 0.7398, 0.2174, 0.4196], ["O", 0.5489, 0.6783, 0.4476], ["O", 0.8399, 0.3943, 0.1899], ["O", 0.4501, 0.7634, 0.6124], ["Si", 0.2422, 0.7825, 0.0765], ["Si", 0.1118, 0.0955, 0.8835], ["N", 0.7695, 0.7529, 0.405], ["O", 0.4449, 0.027, 0.9231], ["O", 0.8792, 0.135, 0.2336], ["N", 0.9667, 0.6212, 0.5143], ["O", 0.1215, 0.1732, 0.001], ["O", 0.0138, 0.5098, 0.3051], ["O", 0.5337, 0.5959, 0.0216], ["Si", 0.1969, 0.3191, 0.2608], ["Si", 0.3388, 0.1126, 0.2831], ["O", 0.7747, 0.1718, 0.8026], ["O", 0.9403, 0.8749, 0.285], ["O", 0.7888, 0.3135, 0.6247], ["O", 0.3617, 0.8153, 0.419], ["O", 0.1461, 0.5376, 0.0962], ["N", 0.3494, 0.8531, 0.7894], ["O", 0.9875, 0.6961, 0.7982], ["Si", 0.4159, 0.7043, 0.4869], ["Si", 0.194, 0.5133, 0.9755], ["Si", 0.6411, 0.6608, 0.0938], ["N", 0.9093, 0.3839, 0.4296], ["Si", 0.8813, 0.19, 0.8946], ["O", 0.1426, 0.8547, 0.3718], ["Ca", 0.0933, 0.5778, 0.6774], ["O", 0.3181, 0.369, 0.5311], ["O", 0.2352, 0.4399, 0.3196], ["O", 0.5868, 0.8784, 0.3351], ["O", 0.9231, 0.8459, 0.5229], ["O", 0.2281, 0.9214, 0.5761], ["O", 0.2962, 0.1049, 0.1457], ["N", 0.3276, 0.2272, 0.9365], ["O", 0.6906, 0.4526, 0.4713], ["O", 0.7891, 0.9931, 0.4057], ["Si", 0.8044, 0.4617, 0.062], ["Si", 0.0679, 0.7883, 0.8669], ["Si", 0.9936, 0.5037, 0.4498], ["Si", 0.8943, 0.9522, 0.9426], ["N", 0.7194, 0.3904, 0.9745], ["O", 0.7705, 0.6833, 0.8726], ["Ca", 0.5472, 0.9301, 0.149], ["Si", 0.8546, 0.8699, 0.3958], ["O", 0.5262, 0.3447, 0.6094], ["Ca", 0.6185, 0.5495, 0.6121], ["O", 0.8975, 0.5079, 0.7792], ["Ca", 0.2481, 0.3033, 0.771], ["O", 0.1127, 0.8678, 0.7573], ["N", 0.7832, 0.6765, 0.6472], ["O", 0.44, 0.1836, 0.7538], ["Ca", 0.4537, 0.5243, 0.2143], ["Si", 0.9731, 0.4366, 0.8811], ["O", 0.5302, 0.3726, 0.1153], ["Si", 0.0078, 0.1464, 0.2889], ["O", 0.672, 0.0816, 0.1555], ["N", 0.5913, 0.6814, 0.2234], ["Si", 0.7646, 0.1856, 0.6656], ["O", 0.7604, 0.5892, 0.0969], ["O", 0.9533, 0.301, 0.8601], ["O", 0.1743, 0.7396, 0.9509], ["O", 0.6324, 0.1364, 0.6374], ["Si", 0.2587, 0.476, 0.4594], ["O", 0.8568, 0.9758, 0.074], ["O", 0.0863, 0.0427, 0.2448], ["O", 0.1265, 0.4699, 0.5103], ["Si", 0.2523, 0.2046, 0.0521], ["N", 0.0528, 0.2832, 0.2667], ["Si", 0.8531, 0.6412, 0.7704], ["Ca", 0.5833, 0.0351, 0.4348], ["O", 0.5834, 0.8218, 0.8013], ["O", 0.98, 0.1192, 0.4277], ["O", 0.8336, 0.1865, 0.0227], ["Si", 0.6269, 0.7458, 0.348], ["O", 0.7796, 0.9082, 0.8701], ["N", 0.4704, 0.6206, 0.7855], ["N", 0.1189, 0.4605, 0.861], ["O", 0.8509, 0.1002, 0.5968], ["Si", 0.0734, 0.9052, 0.2563]]}, "run_times": ["r²SCAN and HSE06 on the channel's crystal in our DFT code (4 atoms): 11 s on 16 vCPUs (Intel Xeon).", "melt, quench and vibrations of the glass with PET-MAD, 6 runs (119 atoms): 2,065 to 2,385 s each on 4 vCPUs (AMD EPYC).", "r²SCAN relaxation of the glass in our DFT code, 6 runs (119 atoms): 214 to 523 s each on 16 vCPUs (Intel Xeon).", "levels of the glass in our DFT code, once with HSE06 and twice with dielectric-dependent PBE0, 6 runs (119 atoms): 252 to 469 s each on 16 vCPUs (Intel Xeon).", "melt and quench of the insulator on the channel with PET-MAD, 10 runs (308 atoms): 1,116 to 2,116 s each on 16 vCPUs (AMD EPYC, Intel Xeon).", "r²SCAN relaxation of the stack in our DFT code, 10 runs (398 atoms): 508 to 1,209 s each on 16 vCPUs (Intel Xeon)."]}